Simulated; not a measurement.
{"formula": "MnAmO3", "space_group": "Pnma", "property": "magnetic ground state among collinear orders", "method": {"name": "r²SCAN+U (U = 1.7 eV on Mn)", "program": "dft", "known_error": "On oxides and halides with a U in our tests, it told rightly whether a magnet has a net moment or is an antiferromagnet in 158 of 184, missed measured ordered moments by 0.3 μB on average, and gave an order to 10 of 11 that really have none."}, "notes": ["The moments are spins alone, and a site's is that within a sphere whose radius is about 0.4 of its atom's shortest bond.", "A label such as O2 counts that element's sites, in the structure's order.", "The values with spin–orbit coupling rest on a further run, with no atom moved and the spins started along c. All the others leave it out.", "The polarisation is averaged over about 0.1 eV.", "Moments that are too large can reverse the polarisation's sign, as they do in iron.", "Nearly all the compounds of Am from which the hull is built are copies of like elements' compounds, so a missing competing phase is likelier than usual.", "A partly filled 5f shell has several states in r²SCAN, and a calculation can end in one that is up to 0.1 eV per atom above the lowest, with another gap and another ranking of the magnetic orders. An order of the 5f electrons can distort a crystal far more here than it really does: in our tests it strained a cubic one by 3.5%. In our tests against measurement, r²SCAN bound trivalent americium too weakly, by about 0.8 eV for each Am atom, and tetravalent by 0.4. So it can make americium divalent where it really isn't.", "The moments on americium are the spins alone, without the orbital moment. In trivalent americium, the usual kind, the orbital moment cancels the spin, so americium may really have no moment.", "The fillings of the 5f orbitals in these states weren't compared, so some of the difference between them may not be a coupling of the spins."], "caution": "Some of these results are doubtful; see the notes after them.", "structure": {"cell": {"a": 5.845, "b": 7.555, "c": 5.413}, "sites": [["Mn", "4a", 0, 0, 0], ["Am", "4c", 0.0648, 0.25, 0.4924], ["O", "4c", 0.4742, 0.25, 0.5866], ["O", "8d", 0.1731, 0.5403, 0.704]], "relaxed_in": "r²SCAN+U (U = 1.7 eV on Mn)", "starting_structure": "a guess, made by putting other elements into another crystal's structure, with its cell estimated from like compounds, by learned potentials and a fit to DFT's volumes"}, "values": {"magnetic_order": "ferrimagnetic", "kind_of_order_is_decided_in_this_method": false, "net_moment_μB_per_formula_unit": 1.99, "magnetisation_T": 0.39, "site_moments_μB": {"Mn": -3.33, "Am": 5.41, "O2": -0.06}, "spin_polarisation_at_fermi_level_percent": 19, "with_spin_orbit": {"sizes_of_spin_moments_μB": {"Mn": 3.35, "Am": 5.2}, "net_spin_moment_μB_per_formula_unit": 1.77}, "without_it_on_the_same_k_points": {"sizes_of_spin_moments_μB": {"Mn": 3.33, "Am": 5.4}, "net_spin_moment_μB_per_formula_unit": 1.98}, "list_of_orders": [{"order": "the ground state's order (spins opposed in all of the Am–Mn pairs at 3.20 Å, none of the Mn–Mn pairs at 3.82 Å, none of the Am–Am pairs at 3.87 Å, none of the Mn–Mn pairs at 3.96 Å and none of the Am–Am pairs at 5.21 Å)", "energy_meV_per_magnetic_atom": -21}, {"order": "spins opposed in 3/4 of the Am–Mn pairs at 3.20 Å, none of the Mn–Mn pairs at 3.82 Å, half of the Am–Am pairs at 3.87 Å, none of the Mn–Mn pairs at 3.96 Å and half of the Am–Am pairs at 5.21 Å", "energy_meV_per_magnetic_atom": -12.4}, {"order": "spins opposed in half of the Am–Mn pairs at 3.20 Å, none of the Mn–Mn pairs at 3.82 Å, all of the Am–Am pairs at 3.87 Å, none of the Mn–Mn pairs at 3.96 Å and none of the Am–Am pairs at 5.21 Å", "energy_meV_per_magnetic_atom": -7.2}, {"order": "parallel spins", "energy_meV_per_magnetic_atom": 0}, {"order": "spins opposed in half of the Am–Mn pairs at 3.20 Å, all of the Mn–Mn pairs at 3.82 Å, all of the Am–Am pairs at 3.87 Å, all of the Mn–Mn pairs at 3.96 Å and all of the Am–Am pairs at 5.21 Å", "energy_meV_per_magnetic_atom": 32}]}, "ground_state": {"method": "r²SCAN+U", "program": "dft", "energy_above_hull_meV_per_atom": 14}, "notes_on_the_results": {"notes": ["By their coarse meshes of k-points, the list's energies can be several meV off.", "The crystal's relaxation began in space group P2_1/c with 20 atoms in the primitive cell, and ended within 0.03 Å of the higher symmetry of space group Pnma.", "Spins are opposed in all of the Am–Mn pairs at 3.17 Å and in all at 3.29 Å. The pairs that O bridges at over 140° are Mn–O–Mn at 3.78 Å (151°) and 3.98 Å (148°), all parallel; and Am–O–Am at 5.13 Å (155°), all parallel.", "This is the lowest state found from 37 collinear starts. The list's distances and energies, per Mn or Am atom, are from rougher runs with fewer k-points, on the structure relaxed from parallel spins. With the two compared states relaxed and with the full k-points, this state lies 27 meV per Mn or Am atom below parallel spins. The list leaves out further states, from −5.7 up.", "The electrons with a U may settle in several states, and this is the lowest that a search found in this cell.", "The majority spin has a gap of 0.30 eV, with the Fermi level within 0.05 eV of its lower edge. r²SCAN puts the filled 5f levels of americium too high and the empty ones too low, which can close a gap, and then makes its magnetic order and spin polarisation unreliable.", "The crystal comes out as a metal with its U, which suits insulators: a U favours moments, and an order of charges or orbitals that would open a gap can be missed.", "Spin–orbit coupling takes the ground state's density of states at the Fermi level from 0.07 to 0.23 per eV per atom."]}}